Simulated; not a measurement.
{"formula": "CoPd7", "space_group": "Fm-3m", "property": "orbital make-up of the electronic states", "method": {"name": "r²SCAN, with Löwdin's projections of the states", "program": "our DFT code", "known_error": "In our tests on 61 crystals, our DFT code and VASP agreed within 0.05 eV on a centre and 1 point on a share nine times in ten, but another choice of orbitals often changes a share by 10 to 60% of itself, and typically moves a centre by 0.1 eV, or by 0.3 for an early metal's d and 0.7 for a metal's p."}, "notes": ["Our DFT code projects the states on free atoms' orbitals, made orthogonal by Löwdin's method, and our own script averages over energy, so counts and shares are approximate.", "A shell's centre is the mean energy of the middle 80% of its filled states, over all its element's atoms, and its marks are the means around their 10% and 90% points. Its count includes its share of the bonds, so a formally empty shell has one too.", "Energies are from the Fermi level, and states are counted down to −12 eV. A shell may have gaps between its marks, so its centre is a mean and needn't be a level. Weight in a distant band can pull a mark far out, and the centre too.", "Densities of states are of both spins, and are converged to about 5%, except beside narrow peaks and in dips. Those at the Fermi level are averaged over about 0.1 eV, so beside a steep edge they take in its tail.", "The rest of the states lies in shells that aren't named, such as most elements' outer s, or in no orbital, as between the atoms. Most metals' empty p shells aren't projected on, so their neighbours' counts and shares take in part of that weight.", "The remaining notes are on the crystal's structure and ground state.", "r²SCAN puts the magnetic metals Cr, Fe and Co too low in energy beside many of their compounds, so one that has been made can seem unstable, most of all where that element is among its competing phases.", "r²SCAN can give a metal moments that are too large, or that the real one lacks, and can choose the wrong order."], "structure": {"cell": {"a": 7.766}, "sites": [["Co", "4a", 0, 0, 0], ["Pd", "4b", 0.5, 0.5, 0.5], ["Pd", "24d", 0, 0.25, 0.25]], "relaxed_in": "r²SCAN", "starting_structure": "a calculated one from the Open Quantum Materials Database"}, "values": {"filled_shells": {"Co 3d": {"electrons_per_atom": 7.5, "centre_eV": -2.81, "lower_mark_eV": -4.8, "upper_mark_eV": -0.7}, "Pd 4d": {"electrons_per_atom": 9.3, "centre_eV": -2.73, "lower_mark_eV": -4.8, "upper_mark_eV": -0.7}}, "states_at_the_fermi_level_per_eV_per_atom": 0.96, "mean_states_per_eV_per_atom_in_ranges_from_the_fermi_level": {"−1.5 to 0 eV": 1.61, "−0.3 to 0 eV": 1.02, "0 to 0.3 eV": 0.83, "0 to 1.5 eV": 0.59}, "shares_at_the_fermi_level_percent": {"Pd 4d": 88, "Co 3d": 3, "the rest": 9}, "states_at_the_fermi_level_per_eV_per_atom_of_its_element": {"Co 3d": 0.25, "Pd 4d": 0.96}}, "ground_state": {"method": "r²SCAN", "program": "our DFT code", "energy_above_hull_meV_per_atom": 12, "magnetic_order": "ferromagnetic"}, "notes_on_the_results": {"notes": ["Within 1.5 eV of the Fermi level the density of states, per eV and atom and averaged over about 0.1 eV, is highest (2.14) at −1.20 eV. Within 1.5 eV of the Fermi level it is lowest (0.31) at the upper end of that range."]}, "run_times": {"this_property": ["Our DFT code, r²SCAN single point with density of states, 2 runs (8 atoms, 15×15×15 k-mesh for the density of states, spin-polarised): 27 s (8×8×8 k-mesh) and 40 s (12×12×12 k-mesh) on 16 vCPUs (AMD EPYC)."]}}